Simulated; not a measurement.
{"formula": "CoGaCr4S8", "space_group": "F-43m", "property": "electronic permittivity and Born charges", "method": {"name": "HSE06 perturbation theory, with the ions held, on the structure from r²SCAN, in its magnetic order and averaged over that order's domains", "program": "dft", "known_error": "In our tests of HSE06 on 15 magnetic insulators, beside four in which it gave no value or didn't finish, the electronic permittivity was typically 6% from the measured one, and no crystal's mean error was much over 10%, except in two compounds of Eu, whose values were 20 and 51% too high."}, "notes": ["The indices and the reflectance, at normal incidence, hold well below the gap and above the vibrations, and the polarisability is by Clausius and Mossotti's relation.", "Tensors have x along a and y in the plane of a and b, and a Born tensor is that of the atom at its site's listed position, with a row for each direction of the field. An element's sites are numbered in the structure's order.", "The structure's stability wasn't tested in HSE06.", "The remaining notes are on the crystal's structure and ground state.", "r²SCAN's large moments can open a gap in a chalcogenide or pnictide of Fe, Co or Ni that is really a metal, as FeSe is, though a real gap may also be over twice as wide.", "r²SCAN can choose the wrong magnetic order, or give one to a crystal that really has none."], "caution": "Some of these results are doubtful; see the notes after them.", "structure": {"cell": {"a": 9.946}, "sites": [["Co", "4a", 0, 0, 0], ["Ga", "4c", 0.25, 0.25, 0.25], ["Cr", "16e", 0.6284, 0.6284, 0.6284], ["S", "16e", 0.3832, 0.3832, 0.3832], ["S", "16e", 0.8674, 0.8674, 0.8674]], "relaxed_in": "r²SCAN", "starting_structure": "a guess, made by putting other elements into another crystal's structure, and relaxing or resizing it with learned potentials"}, "values": {"electronic_permittivity": 9.91, "refractive_index": 3.15, "principal_refractive_indices": [3.147, 3.147, 3.147], "birefringence": 0.0, "reflectance_below_the_gap": 0.268, "electronic_polarisability_Å3_per_formula_unit": 43.9, "electronic_permittivity_tensor": [[9.91, 0, 0], [0, 9.91, 0], [0, 0, 9.91]], "born_charges_e": [{"site": "Co", "mean": -0.33}, {"site": "Ga", "mean": 3.21}, {"site": "Cr", "mean": 2.34, "tensor": [[2.34, 0.4, 0.4], [0.4, 2.34, 0.4], [0.4, 0.4, 2.34]]}, {"site": "S1", "mean": -2.02, "tensor": [[-2.02, -0.29, -0.29], [-0.29, -2.02, -0.29], [-0.29, -0.29, -2.02]]}, {"site": "S2", "mean": -1.04, "tensor": [[-1.04, 0.47, 0.47], [0.47, -1.04, 0.47], [0.47, 0.47, -1.04]]}]}, "ground_state": {"method": "r²SCAN", "program": "dft", "energy_above_hull_meV_per_atom": 0, "magnetic_order": "antiferromagnetic"}, "notes_on_the_results": {"notes": ["Those differ slightly, which adds to the error of any difference between the runs, and can by itself fail a check.", "The field's first k-mesh was too coarse, so HSE06's response is from a finer one.", "Where the gap without exact exchange is narrow or closed, as it is here, HSE06's electronic permittivity can be far off.", "The remaining notes are on the crystal's structure and ground state.", "In its magnetic order, a distortion strains the crystal by up to 0.4% and shifts atoms by up to 0.06 Å, which is averaged out in the structure that is given."]}, "run_times": {"this_property": ["HSE06 single point (28 atoms, 25 k-points, spin-polarised): 48 s on 16 vCPUs (AMD EPYC).", "HSE06 DFPT permittivity and Born charges with their ground state (28 atoms, 25 k-points, spin-polarised): 78 min on 32 vCPUs (AMD EPYC).", "PBEsol+U single point, 2 runs (28 atoms, 25 k-points, spin-polarised): 30 to 33 s each on 4 vCPUs (Intel Xeon).", "PBEsol+U single point (28 atoms, 108 k-points, spin-polarised): 12 s on 16 vCPUs (AMD EPYC).", "PBEsol+U search for the lowest filling of the orbitals (28 atoms, 4 k-points, spin-polarised, light settings): 73 s on 4 vCPUs (Intel Xeon).", "PBEsol+U single point with band energies, 2 runs (28 atoms, 108 k-points, spin-polarised): 28 s (bands at 9 k-points) and 69 s (bands at 36 k-points) on 16 vCPUs.", "HSE06 DFPT permittivity and Born charges with their ground state (28 atoms, 64 k-points, further k-points of its own for the field's response, spin-polarised): 31 min on 32 vCPUs (Intel Xeon).", "Together these used 59 vCPU-hours."]}}